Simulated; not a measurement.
{"formula": "Mn2PdAu3", "space_group": "Cmmm", "property": "relaxed structure and formation energy", "method": {"name": "r²SCAN", "program": "our DFT code", "known_error": "On magnetic metals in our tests, it missed measured formation enthalpies by 0.08 eV per atom and volumes by 2% on average. Its competing phases and elements may have used any of our builds. Put on one zero, their energies agreed within 0.13 meV per atom in nine of ten, but about one magnetic run in fifty ended in another state."}, "notes": ["A learned potential took the relaxation's first steps, and DFT finished it. No distortion of lower symmetry was looked for, except any that an order of spins or orbitals brings, so the crystal may be unstable against one.", "The values with spin–orbit coupling rest on a further run, with no atom moved and the spins started along c. All the others leave it out. In our tests on six compounds, our DFT code and VASP differed by 0.01 eV per atom on average in the coupling's effect on the formation energy.", "The hull is built from a list of measured and predicted phases of these elements, in the same method. Most of those were relaxed by a learned potential and then loosely by DFT, which in a few left the potential's cell as it was.", "In our tests the cohesive energies of 22 transition metals missed by 0.4 eV per atom on average, and a compound carries its elements' errors in proportion.", "The states at the Fermi level are averaged over about 0.1 eV.", "A label such as Au1 counts that element's sites, in the structure's order.", "The formation energy is relative to antiferromagnetic δ-Mn (lower in r²SCAN than its usual form), fcc Pd (ferromagnetic in r²SCAN, unlike the real metal; the moments lower that metal by about 10 meV per Pd atom) and fcc Au.", "Our list of phases has no other structure of this formula, so none was compared.", "r²SCAN can give a metal moments that are too large, or that the real one lacks, and can choose the wrong order.", "r²SCAN's large moments on Mn made several metals' volumes over 5% too large in our tests."], "values": {"formation_energy_eV_per_atom": -0.326, "energy_above_hull_meV_per_atom": 32, "cohesive_energy_eV_per_atom": 3.8, "band_gap_eV": 0.0, "states_at_fermi_level_per_eV_per_atom": 0.41, "unenhanced_sommerfeld_coefficient_mJ_per_K2_per_mol_of_atoms": 0.97, "density_g_per_cm3": 13.71, "volume_Å3_per_atom": 16.3, "magnetic_order": "antiferromagnetic", "kind_of_order_is_decided_in_this_method": true, "net_moment_μB_per_formula_unit": 0.0, "formation_energy_with_spin_orbit_eV_per_atom": -0.34, "band_gap_with_spin_orbit_eV": 0.0, "states_at_fermi_level_with_spin_orbit_per_eV_per_atom": 0.41, "dimensions_of_bonding": 3, "is_polar": false, "nearest_neighbours_Å": {"Mn–Au": 2.79, "Pd–Au": 2.81}, "neighbours": {"Mn": "8 Au (2 at 2.79, 4 at 2.82 and 2 at 2.86 Å), 2 Pd at 2.85 Å and 2 Mn at 2.99 Å [cuboctahedron]", "Pd": "8 Au (4 at 2.81 and 4 at 2.85 Å) and 4 Mn at 2.85 Å [cuboctahedron]", "Au1": "4 Mn at 2.79 Å, 4 Pd at 2.81 Å and 4 Au at 2.91 Å [cuboctahedron]", "Au2": "6 Mn (4 at 2.82 and 2 at 2.86 Å), 2 Pd at 2.85 Å and 4 Au (2 at 2.86 and 2 at 2.91 Å) [cuboctahedron]"}, "shortest_distances_of_other_pairs_Å": {"Pd–Pd": 3.9}, "lowest_mixture_of_other_formulas": [{"formula": "MnAu2", "space_group": "I4/mmm", "share_of_atoms": 0.608, "formation_energy_eV_per_atom": -0.299, "structure_is_from": "the Materials Project"}, {"formula": "Mn2Pd3Au3", "space_group": "Cmmm", "share_of_atoms": 0.235, "formation_energy_eV_per_atom": -0.396, "structure_is_from": "our own calculations"}, {"formula": "Mn11Pd12Au", "space_group": "Pmmm", "share_of_atoms": 0.157, "formation_energy_eV_per_atom": -0.532, "structure_is_from": "our own calculations"}], "energy_above_that_mixture_meV_per_atom": 32}, "structure": {"cell": {"a": 4.061, "b": 12.362, "c": 3.896}, "sites": [["Mn", "4i", 0, 0.3386, 0], ["Pd", "2a", 0, 0, 0], ["Au", "2c", 0.5, 0, 0.5], ["Au", "4j", 0, 0.1688, 0.5]], "relaxed_in": "r²SCAN", "before_relaxation": {"source": "a calculated one from the Alexandria database", "space_group": "Cmmm", "cell": {"a": 4.177, "b": 12.461, "c": 3.832}, "sites": [["Mn", "4i", 0, 0.3394, 0], ["Pd", "2a", 0, 0, 0], ["Au", "2c", 0.5, 0, 0.5], ["Au", "4j", 0, 0.1707, 0.5]]}}, "run_times": {"relaxation_and_ground_state": ["The learned potential PET-OMat, first guess at the structure, which DFT may not use (6 atoms): 7 s on 4 vCPUs (AMD EPYC).", "Our DFT code, r²SCAN single point, 12 runs (spin-polarised): from 5 s (6 atoms, 120 k-points) to 22 s (12 atoms, 162 k-points, light settings) on 4 vCPUs (AMD EPYC), summing to 3.2 min.", "Our DFT code, r²SCAN single point, 5 runs (12 atoms, spin-polarised): from 12 s to 16 s (both of those: 192 k-points, light settings) on 16 vCPUs, summing to 67 s.", "Our DFT code, r²SCAN relaxation, 4 runs (spin-polarised): from 10 s (6 atoms, 378 k-points, 7 steps) to 23 s (12 atoms, 225 k-points, 7 steps) on 16 vCPUs (AMD EPYC), summing to 68 s.", "Our DFT code, r²SCAN single point with band energies (12 atoms, 432 k-points, bands at 193 k-points, spin-polarised): 27 s on 16 vCPUs (AMD EPYC).", "Our DFT code, r²SCAN single point with density of states (12 atoms, 128 k-points, 1,024-point k-mesh for the density of states, spin-polarised): 19 s on 16 vCPUs (AMD EPYC).", "Our DFT code, r²SCAN+SOC single point with density of states (12 atoms, 128 k-points, 1,024-point k-mesh for the density of states): 52 s on 16 vCPUs (AMD EPYC).", "Together these used 75 vCPU-minutes."]}}